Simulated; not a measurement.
{"formula": "Mg4ZrTa3N8", "space_group": "R-3m", "property": "plasma frequency and Fermi velocity", "method": {"name": "r²SCAN", "program": "The DFT code and BoltzTraP2 26.3.1", "known_error": "In our tests on 28 metals, its plasma frequencies missed the measured ones by 13% in the median and were mostly too high, most of all in the magnets Fe and FeSn, at 1.7 and 2.6 times the measured."}, "notes": ["BoltzTraP2 interpolated the bands from 344 irreducible k-points. The sums over the Fermi surface are at 300 K, without spin–orbit coupling. The plasma frequency is Drude's, unscreened. All electrons are taken to have one mean free path λ, which isn't calculated. Correlations that make electrons heavier are left out."], "values": {"plasma_frequency_eV": 4.74, "rms_fermi_velocity_1e5_m_per_s": 6.34, "resistivity_times_mean_free_path_1e-16_ohm_m2": 14.4, "lowest_plasma_frequency_eV": 2.78, "highest_plasma_frequency_eV": 5.46, "resistivity_times_mean_free_path_along_best_axis_1e-16_ohm_m2": 11.0, "resistivity_times_mean_free_path_along_worst_axis_1e-16_ohm_m2": 39.7}, "structure": {"cell": {"a": 6.172, "c": 15.453}, "sites": [["Mg", "3a", 0, 0, 0], ["Mg", "9e", 0.5, 0, 0], ["Zr", "3b", 0, 0, 0.5], ["Ta", "9d", 0.5, 0, 0.5], ["N", "6c", 0, 0, 0.2475], ["N", "18h", 0.1627, 0.8373, 0.0859]], "relaxed_in": "r²SCAN", "starting_structure": "a calculated one from the Alexandria database"}, "ground_state": {"method": "r²SCAN", "program": "dft", "energy_above_hull_meV_per_atom": 85, "magnetic_order": "none"}, "notes_on_the_results": {"notes": ["The plasma frequency is 5.46 eV in the ab plane and 2.78 along c, with a root mean square of 4.74. On their own k-mesh, these sums have 0.23 states per eV and atom at the Fermi level.", "The resistivity times λ is 11.0 × 10⁻¹⁶ Ω m² in the ab plane and 39.7 along c, with a harmonic mean of 14.4."]}, "run_times": {"this_property": ["r²SCAN single point with band energies, 5 runs (16 atoms, 320 k-points): from 6 s (bands at 146 k-points) to 42 s (bands at 320 k-points) on 16 vCPUs, summing to 92 s.", "BoltzTraP2, band interpolation and Boltzmann transport, 3 runs (16 atoms, 4 bands): from 6 s (49 irreducible k-points) to 7 s (344 irreducible k-points) on 4 vCPUs (AMD EPYC), summing to 20 s.", "Together these used 26 vCPU-minutes."]}}